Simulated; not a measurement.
{"material": "amorphous SiO₂/largely crystalline HfO₂ with an oxide layer of 50% Gd and 50% Ge", "family": "dipole layers between amorphous silica and largely crystalline hafnia", "design": {"dopant": "Ge", "codopant": "Gd", "share": 50}, "added_cations_1e14_per_cm2": {"Gd": 3.63, "Ge": 3.63}, "method": "Learned potentials made this structure. NEP89 quenched the two films, and PET-MAD relaxed them, and then, with every mass set to 25 u, melted the middle of the stack at 5000 K, held it at 3200 K for 4.5 ps, cooled it to 1400 K in 9 ps and then to 100 K, and relaxed it. r²SCAN in VASP at 420 eV (PAW, Γ point, dipole correction) then relaxed it for up to 12 steps, towards 0.12 eV/Å. Atoms tagged 0 stayed where the potentials put them, and those tagged 2 moved as one body. A threshold shift is the vacuum step of a blank, which is the same stack with a layer of HfO₂, less this stack's. The learned potential is poor for open 4f shells, so it melted Y in place of Gd, and only the DFT relaxation tells the two apart. There Gd is trivalent, with its 4f electrons held in the core, so their levels are left out of the gap. Our DFT code has no PAW file of Eu, Gd or Yb with 4f in the core, so VASP calculated these cells. The undoped ones are our DFT code's.", "check_against_measurements": "This method missed its check: for six elements, differences between mean shifts were 0.32 V off, where 0.25 was allowed and predicting no change gives 0.44. That supports a large change's direction, and not its size. The other quantities are unchecked. Measured with Gd alone, in other stacks: about −0.35 V from a cap of unknown dose, though +0.11 V without the gate's silicon overlayer (Caraveo-Frescas et al., Applied Physics Letters, 2012). No measured shift was compared for Ge.", "limits": "There is no silicon channel, gate metal or fixed charge, and the layer was put at the interface by hand. The potentials have no explicit long-range electrostatics. PET-MAD's energies favour large dipoles more than r²SCAN's do, so it probably exaggerates differences between layers. The slab's free faces can set its gap. The melt's height is fixed by an assumed volume for each oxide, which the added thickness mostly repeats.", "note": "This is one small glass. Its step scatters from glass to glass by 0.6 to 1.2 V, depending on the layer, so only the mean of many is a prediction. A state's shares are of its weight inside VASP's PAW spheres, and another division would give other shares.", "zero_of_the_shifts": "The blank only adds HfO₂ to HfO₂, which should shift nothing, yet its vacuum step lies 0.26 ± 0.05 V from that of the stack with no layer, for an unknown cause. So the zero of these shifts is unsure by about that much, and those from the blank were mostly more negative than the measured ones.", "threshold_shift_of_all_cells_V": {"mean": -0.28, "standard_error": 0.069, "cells": 125, "mean_from_the_stack_with_no_layer": -0.024}, "r2SCAN": {"vacuum_step_hafnia_less_silica_eV": -1.196, "slab_gap_eV": 4.186, "highest_filled_state_shares": {"O": 0.94, "Si": 0.0, "Hf": 0.03, "Gd": 0.01, "Ge": 0.01}, "lowest_empty_state_shares": {"O": 0.15, "Si": 0.0, "Hf": 0.83, "Gd": 0.0, "Ge": 0.02}, "threshold_shift_V": -0.807, "largest_force_left_eV_per_angstrom": 0.07, "dopants": {"Gd": {"effective_coordination_number": 5.23, "oxygen_bond_angstrom": 2.297, "share_of_its_oxygens_on_Si": 0.63, "share_of_its_oxygens_on_Hf": 0.42}, "Ge": {"effective_coordination_number": 4.14, "oxygen_bond_angstrom": 1.783, "share_of_its_oxygens_on_Si": 0.25, "share_of_its_oxygens_on_Hf": 0.62}}, "Si_O_Si_bridges": 41, "oxygens_on_one_Si": 14, "O_O_bonds": 0}, "structure_from_the_learned_potentials": {"cell_angstrom": [10.5, 10.5, 30.0], "elements": "O O Si O Si Si Si O O O O Si O O O O O O O Si O Si O Si O Si Si O O Si O Si O O O O O Si O O Si O Si Si O O Si O O O O Si Si O O O Si O Si O O O O O O O O Si O Si Si O Hf O O Hf O Hf O O Hf O Hf O O O O O Hf Hf O O Hf O O O O Hf O O Hf O O O O O O O Hf Hf O O O O Hf O Hf O Hf Hf O O Hf Hf Hf O O Hf O O Hf O Hf O O O O Hf O Hf O O O O O O O Gd O Ge Gd Ge O Ge O O Gd O Ge O Gd O O O O O", "tags": "0111000110110110100101010110110110111100010001011111101100011000100111012211111112222121122112112121121111221221212222211222112122222111221121211111111111111111111111", "positions_angstrom": [[1.367, 3.552, 9.305], [10.402, 7.302, 15.677], [7.054, 4.62, 9.75], [3.589, 2.398, 13.773], [2.68, 0.043, 7.51], [1.785, 3.06, 7.808], [7.221, 2.867, 6.193], [7.317, 3.343, 16.567], [8.393, 9.44, 11.984], [1.906, 1.447, 7.742], [6.022, 9.119, 11.592], [4.449, 9.384, 12.094], [5.672, 4.278, 8.897], [3.207, 8.032, 16.124], [10.449, 7.929, 18.479], [3.459, 10.0, 8.856], [4.222, 9.935, 17.381], [0.466, 3.497, 6.883], [2.461, 7.602, 8.835], [4.218, 2.14, 12.301], [6.526, 1.433, 5.792], [9.774, 6.862, 14.19], [8.234, 2.994, 7.546], [7.256, 9.943, 10.907], [9.153, 5.465, 6.816], [6.294, 4.428, 12.671], [8.378, 1.935, 10.709], [6.089, 9.77, 7.026], [9.447, 0.937, 9.976], [7.064, 0.752, 15.353], [8.081, 5.749, 9.134], [0.31, 0.148, 10.471], [1.464, 1.27, 10.461], [5.876, 3.805, 6.406], [1.548, 10.129, 16.841], [2.116, 4.684, 14.057], [6.626, 5.156, 11.247], [1.74, 2.845, 10.743], [10.291, 7.312, 8.129], [7.688, 7.738, 7.604], [4.943, 3.433, 7.717], [9.065, 2.338, 12.093], [8.811, 6.591, 7.936], [9.366, 3.856, 6.663], [3.839, 0.305, 6.362], [3.591, 8.595, 10.973], [5.399, 0.698, 6.758], [3.322, 2.844, 11.147], [0.941, 3.616, 11.917], [6.835, 9.718, 15.005], [4.364, 8.511, 13.422], [8.732, 2.766, 13.595], [3.012, 9.614, 16.294], [5.242, 8.067, 8.816], [7.919, 3.287, 10.011], [5.64, 1.51, 15.617], [3.756, 8.474, 9.387], [8.5, 3.417, 5.274], [6.584, 8.789, 8.194], [7.065, 1.034, 11.024], [10.254, 5.5, 13.501], [1.533, 9.385, 7.213], [3.312, 3.668, 7.506], [7.314, 9.8, 9.242], [7.891, 1.579, 14.245], [0.505, 9.265, 9.606], [5.182, 1.82, 7.949], [9.758, 9.478, 12.964], [7.67, 4.058, 13.568], [0.735, 4.212, 13.439], [1.046, 8.33, 8.392], [4.316, 0.515, 12.093], [8.45, 9.656, 23.192], [4.952, 0.592, 24.719], [5.74, 7.055, 15.888], [9.886, 0.241, 20.402], [3.314, 10.499, 14.98], [4.836, 0.081, 19.46], [8.431, 9.43, 20.976], [5.332, 9.576, 21.148], [10.24, 3.418, 20.446], [10.197, 5.524, 22.91], [1.445, 4.405, 23.196], [3.2, 0.268, 22.907], [3.198, 5.516, 22.901], [8.465, 6.924, 20.514], [10.2, 0.274, 22.899], [8.408, 4.264, 21.07], [0.148, 6.199, 17.472], [6.699, 6.992, 24.292], [1.447, 0.59, 24.72], [1.841, 6.872, 20.742], [6.748, 8.145, 20.522], [1.445, 3.032, 24.67], [4.753, 4.194, 21.133], [1.846, 5.414, 16.76], [4.944, 3.034, 24.674], [8.16, 5.356, 19.192], [3.197, 2.99, 22.714], [6.52, 4.126, 19.258], [6.842, 2.637, 20.636], [8.446, 5.844, 24.726], [3.341, 9.119, 19.695], [3.883, 6.664, 18.375], [0.874, 1.703, 20.234], [10.195, 3.134, 14.213], [10.198, 8.247, 22.713], [6.698, 8.245, 22.709], [4.92, 5.402, 19.495], [10.199, 6.994, 24.298], [4.948, 5.843, 24.715], [4.849, 6.964, 20.893], [10.2, 2.998, 22.712], [1.552, 4.047, 21.11], [3.199, 6.989, 24.289], [3.198, 8.242, 22.705], [10.2, 1.74, 24.294], [6.7, 0.273, 22.902], [6.699, 1.738, 24.297], [3.222, 2.838, 20.61], [1.203, 3.214, 17.981], [8.45, 0.591, 24.72], [1.448, 9.656, 23.191], [3.199, 1.739, 24.298], [10.479, 7.563, 20.536], [5.012, 1.689, 20.811], [8.448, 8.286, 24.665], [1.468, 1.295, 18.183], [4.948, 8.284, 24.663], [8.45, 3.032, 24.668], [4.948, 4.401, 23.195], [6.699, 5.52, 22.904], [8.449, 4.408, 23.197], [10.29, 5.41, 19.423], [0.843, 9.421, 20.941], [6.507, 6.633, 18.87], [1.451, 8.284, 24.664], [4.95, 9.655, 23.191], [3.154, 1.286, 19.213], [5.009, 7.957, 17.504], [1.451, 5.843, 24.721], [4.256, 4.501, 16.323], [6.694, 2.994, 22.716], [6.66, 1.451, 18.903], [2.909, 2.197, 16.578], [3.526, 3.989, 18.914], [8.713, 5.712, 17.248], [9.903, 9.501, 16.569], [8.076, 0.745, 16.696], [2.793, 3.956, 17.245], [7.01, 5.192, 15.66], [3.285, 7.837, 20.831], [10.191, 7.923, 13.048], [3.941, 1.601, 15.266], [8.944, 3.152, 18.726], [5.605, 2.997, 12.328], [3.484, 6.02, 15.026], [10.111, 0.335, 18.42], [7.79, 2.206, 17.745], [6.2, 9.114, 18.803], [6.424, 8.011, 13.88], [8.172, 6.77, 14.43], [9.682, 9.975, 14.483], [8.68, 1.746, 20.912], [5.566, 5.462, 13.693], [0.304, 10.27, 12.041]]}, "structure_after_r2SCAN": {"cell_angstrom": [10.5, 10.5, 30.0], "elements": "O O Si O Si Si Si O O O O Si O O O O O O O Si O Si O Si O Si Si O O Si O Si O O O O O Si O O Si O Si Si O O Si O O O O Si Si O O O Si O Si O O O O O O O O Si O Si Si O Hf O O Hf O Hf O O Hf O Hf O O O O O Hf Hf O O Hf O O O O Hf O O Hf O O O O O O O Hf Hf O O O O Hf O Hf O Hf Hf O O Hf Hf Hf O O Hf O O Hf O Hf O O O O Hf O Hf O O O O O O O Gd O Ge Gd Ge O Ge O O Gd O Ge O Gd O O O O O", "tags": "0111000110110110100101010110110110111100010001011111101100011000100111012211111112222121122112112121121111221221212222211222112122222111221121211111111111111111111111", "positions_angstrom": [[1.367, 3.552, 9.305], [10.443, 7.148, 15.58], [7.056, 4.615, 9.74], [3.568, 2.397, 13.676], [2.68, 0.043, 7.51], [1.785, 3.06, 7.808], [7.221, 2.867, 6.193], [7.359, 3.189, 16.415], [8.364, 9.317, 11.951], [1.906, 1.447, 7.742], [5.982, 9.104, 11.543], [4.419, 9.357, 12.089], [5.672, 4.278, 8.897], [3.171, 8.005, 16.063], [10.428, 7.808, 18.352], [3.459, 10.0, 8.856], [4.232, 9.934, 17.234], [0.466, 3.497, 6.883], [2.461, 7.602, 8.835], [4.229, 2.114, 12.226], [6.526, 1.433, 5.792], [9.772, 6.747, 14.112], [8.234, 2.994, 7.546], [7.248, 9.908, 10.905], [9.153, 5.465, 6.816], [6.292, 4.384, 12.631], [8.384, 1.927, 10.691], [6.089, 9.77, 7.026], [9.457, 0.946, 9.946], [7.054, 0.667, 15.219], [8.081, 5.749, 9.134], [0.301, 0.142, 10.456], [1.48, 1.233, 10.447], [5.876, 3.805, 6.406], [1.534, 10.081, 16.758], [2.08, 4.617, 14.065], [6.641, 5.156, 11.233], [1.766, 2.805, 10.714], [10.291, 7.312, 8.129], [7.688, 7.738, 7.604], [4.943, 3.433, 7.717], [9.092, 2.395, 12.04], [8.811, 6.591, 7.936], [9.366, 3.856, 6.663], [3.839, 0.305, 6.362], [3.553, 8.584, 10.964], [5.399, 0.698, 6.758], [3.362, 2.805, 11.041], [0.992, 3.53, 11.914], [6.825, 9.651, 14.818], [4.337, 8.436, 13.384], [8.726, 2.73, 13.562], [2.993, 9.593, 16.189], [5.242, 8.067, 8.816], [7.875, 3.252, 9.976], [5.622, 1.424, 15.459], [3.756, 8.474, 9.387], [8.5, 3.417, 5.274], [6.584, 8.789, 8.194], [7.107, 0.997, 11.07], [10.236, 5.41, 13.365], [1.533, 9.385, 7.213], [3.312, 3.668, 7.506], [7.314, 9.8, 9.242], [7.902, 1.492, 14.123], [0.505, 9.265, 9.606], [5.182, 1.82, 7.949], [9.738, 9.388, 12.918], [7.639, 4.0, 13.547], [0.725, 4.132, 13.414], [1.046, 8.33, 8.392], [4.312, 0.487, 12.064], [8.444, 9.536, 23.014], [4.946, 0.472, 24.541], [5.712, 7.049, 15.804], [9.878, 0.156, 20.284], [3.246, 10.463, 14.849], [4.832, 0.014, 19.314], [8.427, 9.332, 20.823], [5.314, 9.482, 20.983], [10.242, 3.325, 20.284], [10.192, 5.404, 22.733], [1.44, 4.285, 23.018], [3.194, 0.148, 22.73], [3.192, 5.396, 22.723], [8.45, 6.842, 20.364], [10.194, 0.154, 22.722], [8.404, 4.161, 20.912], [0.149, 6.069, 17.373], [6.694, 6.872, 24.115], [1.442, 0.47, 24.542], [1.825, 6.772, 20.584], [6.743, 8.058, 20.36], [1.439, 2.913, 24.492], [4.762, 4.099, 20.974], [1.881, 5.354, 16.692], [4.939, 2.914, 24.496], [8.156, 5.27, 19.074], [3.192, 2.87, 22.536], [6.532, 4.029, 19.1], [6.838, 2.544, 20.479], [8.441, 5.724, 24.548], [3.383, 8.977, 19.468], [3.89, 6.549, 18.241], [0.839, 1.6, 20.105], [10.181, 3.08, 14.213], [10.192, 8.127, 22.535], [6.693, 8.125, 22.532], [4.939, 5.31, 19.345], [10.194, 6.874, 24.12], [4.943, 5.723, 24.537], [4.86, 6.862, 20.742], [10.194, 2.878, 22.534], [1.557, 3.935, 20.947], [3.194, 6.869, 24.111], [3.193, 8.122, 22.527], [10.195, 1.621, 24.116], [6.695, 0.153, 22.724], [6.694, 1.619, 24.12], [3.228, 2.748, 20.448], [1.215, 3.161, 17.923], [8.444, 0.471, 24.542], [1.443, 9.536, 23.014], [3.194, 1.619, 24.12], [10.471, 7.457, 20.4], [5.006, 1.608, 20.647], [8.443, 8.166, 24.488], [1.428, 1.238, 18.076], [4.942, 8.164, 24.485], [8.445, 2.912, 24.49], [4.943, 4.281, 23.017], [6.694, 5.4, 22.726], [8.444, 4.288, 23.02], [10.276, 5.32, 19.316], [0.84, 9.313, 20.776], [6.515, 6.536, 18.722], [1.445, 8.164, 24.486], [4.944, 9.535, 23.014], [3.114, 1.178, 19.102], [4.946, 7.917, 17.402], [1.445, 5.723, 24.544], [4.316, 4.452, 16.209], [6.688, 2.874, 22.539], [6.656, 1.345, 18.777], [2.9, 2.152, 16.465], [3.581, 3.879, 18.772], [8.718, 5.595, 17.149], [9.868, 9.376, 16.519], [8.049, 0.606, 16.574], [2.831, 3.897, 17.125], [6.921, 5.108, 15.652], [3.284, 7.725, 20.65], [10.178, 7.838, 12.985], [3.918, 1.55, 15.146], [8.961, 3.045, 18.59], [5.62, 2.96, 12.246], [3.487, 6.019, 14.909], [10.079, 0.271, 18.309], [7.81, 2.076, 17.623], [6.185, 9.035, 18.662], [6.455, 7.902, 13.736], [8.181, 6.652, 14.396], [9.664, 9.884, 14.428], [8.657, 1.646, 20.762], [5.533, 5.419, 13.619], [0.251, 10.242, 12.015]]}, "run_times": ["melt and quench of 2 cells with the learned potential PET-MAD, 64 runs (166 atoms): 2,104 to 4,694 s each on 4 vCPUs (AMD EPYC, Intel Xeon).", "r²SCAN relaxation in VASP, 128 runs (166 atoms): 551 to 18,823 s each on 16 vCPUs (AMD EPYC, Intel Xeon).", "HSE06 single point in VASP, 4 runs (166 atoms): 1,430 to 2,333 s each on 16 vCPUs (AMD EPYC, Intel Xeon)."]}